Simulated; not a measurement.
{"material": "amorphous SiO₂/largely crystalline HfO₂ with an oxide layer of 50% Nb and 50% Sc, at 10.9×10¹⁴ cations/cm²", "family": "thinner and thicker dipole layers between amorphous silica and largely crystalline hafnia", "design": {"dopant": "Nb", "codopant": "Sc", "share": 50, "cations": 12}, "added_cations_1e14_per_cm2": {"Nb": 5.44, "Sc": 5.44}, "method": "Learned potentials made this structure. NEP89 quenched the two films, and PET-MAD relaxed them, and then, with every mass set to 25 u, melted the middle of the stack at 5000 K, held it at 3200 K for 4.5 ps, cooled it to 1400 K in 9 ps and then to 100 K, and relaxed it. r²SCAN at 500 eV (PAW, Γ point, dipole correction) then relaxed it for up to 12 steps, towards 0.12 eV/Å. Atoms tagged 0 stayed where the potentials put them, and those tagged 2 moved as one body. The undoped stacks' and crystalline oxides' values were calculated beforehand in the DFT code, with the same PAW files. A threshold shift is the vacuum step of a blank, which is the same stack with a layer of HfO₂, less this stack's. The blank's layer has as many cations as this one. What HSE06 adds to the blank is taken from a blank with eight. No cell was tested for whether bonds still join the silica to the hafnia.", "check_against_measurements": "At this dose the method failed its check. With La, Al and Y, mean shifts from the blank were 0.37 V off, where predicting no shift gives 0.29, though the three came out in the measured order. From the stack with no layer, which wasn't the check's zero, they were 0.20 V off. The measured values were interpolated or scaled from other doses, and the other elements and quantities are unchecked at this one. No measured shift was compared for Nb. Measured with Sc alone, in other stacks: −0.05 V for a whole film of its oxide, with fixed charge taken out (Adachi et al., ECS Transactions 11(4), 157, 2007).", "limits": "There is no silicon channel, gate metal or fixed charge, and the layer was put at the interface by hand. The potentials have no explicit long-range electrostatics. PET-MAD's energies favour large dipoles more than r²SCAN's do, so it probably exaggerates differences between layers. The slab's free faces can set its gap. The melt's height is fixed by an assumed volume for each oxide, which the added thickness mostly repeats.", "note": "This is one small glass. Its step scatters from glass to glass by 0.6 to 1.2 V, depending on the layer, so only the mean of many is a prediction. A state's shares are as the DFT code divides it among the atoms, and another division would give other shares.", "zero_of_the_shifts": "The blank only adds HfO₂ to HfO₂, which should shift nothing, yet its vacuum step lies 0.41 ± 0.05 V from that of the stack with no layer, for an unknown cause. So the zero of these shifts is unsure by about that much, and those from the blank were mostly more negative than the measured ones. This layer's mean shift is negative from the blank and positive from the stack with no layer, so the calculation doesn't show which way it moves a threshold.", "threshold_shift_of_all_cells_V": {"mean": -0.199, "standard_error": 0.065, "cells": 128, "mean_from_the_stack_with_no_layer": 0.211}, "r2SCAN": {"vacuum_step_hafnia_less_silica_eV": -1.543, "slab_gap_eV": 3.195, "highest_filled_state_shares": {"O": 0.94, "Si": 0.03, "Hf": 0.0, "Nb": 0.01, "Sc": 0.02}, "lowest_empty_state_shares": {"O": 0.3, "Si": 0.01, "Hf": 0.01, "Nb": 0.64, "Sc": 0.04}, "threshold_shift_V": -0.312, "largest_force_left_eV_per_angstrom": 0.1, "dopants": {"Nb": {"effective_coordination_number": 4.24, "oxygen_bond_angstrom": 1.904, "share_of_its_oxygens_on_Si": 0.17, "share_of_its_oxygens_on_Hf": 0.46}, "Sc": {"effective_coordination_number": 4.94, "oxygen_bond_angstrom": 2.072, "share_of_its_oxygens_on_Si": 0.33, "share_of_its_oxygens_on_Hf": 0.44}}, "Si_O_Si_bridges": 42, "oxygens_on_one_Si": 12, "O_O_bonds": 0}, "structure_from_the_learned_potentials": {"cell_angstrom": [10.5, 10.5, 31.0], "elements": "O O Si O O Si O Si Si O O O Si O O O O O O O O O O Si O O O O O Si Si O Si Si O O O O Si O O O O Si Si O Si Si Si O O Si Si O Si O O O Si O O O Si O Si O O Si O O O Si O O Hf O O O Hf O Hf O O O O O O Hf O O Hf O O O O O Hf O Hf O Hf O Hf O Hf Hf O Hf Hf Hf O Hf O O Hf O O Hf O Hf O Hf O O O O O O O O Hf Hf O Hf O O O O Hf O Hf O O O O O O O O O Nb O O O Sc Sc Nb O O Nb Sc Nb Nb O O Sc O O O Sc O O O O O O O O Sc Nb", "tags": "101110010000011110111100011001100101111000100010100000101101001000011010121221211211122112111121122211222212222121212122112212211112111222211212111111111111111111111111111111111111", "positions_angstrom": [[10.264, 8.631, 13.046], [4.267, 9.809, 9.087], [2.601, 2.769, 10.845], [0.445, 4.902, 13.259], [1.544, 2.865, 12.077], [1.011, 0.326, 7.04], [6.202, 9.382, 7.166], [7.816, 0.123, 12.43], [4.406, 6.244, 7.508], [1.91, 1.123, 5.938], [3.037, 5.492, 7.899], [6.726, 3.792, 5.479], [10.164, 8.204, 6.927], [1.188, 6.784, 10.327], [9.341, 0.626, 12.755], [0.86, 2.817, 14.637], [8.627, 3.456, 11.842], [7.624, 4.59, 7.897], [7.137, 10.139, 13.848], [7.884, 9.298, 11.52], [4.019, 3.242, 11.533], [2.784, 1.254, 10.308], [8.337, 10.475, 8.157], [10.288, 6.881, 9.468], [7.386, 8.302, 9.205], [2.088, 3.809, 9.69], [2.218, 9.21, 10.687], [5.408, 3.419, 7.76], [9.9, 5.67, 8.462], [7.292, 9.172, 15.152], [10.406, 10.141, 13.545], [10.489, 1.35, 7.745], [3.357, 1.663, 6.465], [2.33, 7.65, 11.146], [8.288, 2.269, 6.825], [2.213, 7.397, 12.752], [3.856, 7.187, 10.741], [4.893, 5.544, 12.506], [7.767, 7.93, 10.704], [9.252, 4.658, 5.975], [2.946, 2.609, 7.746], [0.332, 9.541, 6.314], [8.049, 7.768, 14.944], [2.288, 4.052, 8.074], [7.985, 3.82, 6.507], [8.599, 2.178, 9.461], [7.746, 2.662, 10.776], [4.647, 9.438, 7.546], [2.789, 10.285, 9.624], [0.233, 6.815, 6.292], [1.908, 10.267, 8.264], [6.268, 4.406, 8.75], [8.918, 1.454, 8.063], [4.84, 5.424, 6.142], [4.412, 4.075, 12.869], [10.433, 8.205, 8.541], [4.9, 8.069, 13.017], [6.576, 3.675, 10.162], [7.622, 9.087, 7.82], [9.135, 7.054, 10.615], [4.16, 0.255, 6.693], [5.475, 5.844, 8.717], [1.554, 3.734, 13.468], [4.175, 7.852, 7.299], [10.364, 5.351, 6.93], [8.543, 8.26, 6.767], [1.026, 4.237, 7.073], [5.052, 6.971, 11.815], [6.556, 7.037, 11.269], [4.233, 2.712, 5.549], [7.125, 1.331, 11.568], [5.255, 3.833, 6.164], [4.525, 0.881, 18.103], [6.512, 0.837, 25.461], [6.974, 2.5, 21.448], [6.515, 4.337, 25.471], [1.261, 0.835, 25.462], [4.639, 4.363, 18.102], [2.556, 9.578, 25.092], [0.205, 9.67, 19.902], [6.616, 6.013, 21.409], [9.282, 2.585, 23.702], [5.45, 0.708, 21.858], [6.612, 5.376, 16.396], [6.188, 2.756, 16.704], [8.954, 7.837, 25.514], [6.56, 6.084, 23.509], [4.278, 4.091, 20.134], [5.38, 4.297, 21.879], [6.557, 9.587, 23.504], [1.251, 6.12, 21.422], [0.408, 2.971, 19.642], [1.464, 5.015, 17.379], [5.408, 7.865, 21.831], [6.561, 2.594, 23.507], [7.935, 4.404, 21.661], [0.456, 3.114, 17.667], [1.309, 6.081, 23.509], [2.559, 2.581, 25.095], [6.513, 7.838, 25.463], [6.836, 9.49, 21.373], [7.97, 0.666, 21.587], [7.808, 9.584, 25.088], [4.029, 9.58, 23.702], [10.395, 0.835, 23.988], [7.809, 2.583, 25.092], [5.54, 9.528, 19.796], [7.809, 6.084, 25.094], [2.558, 6.079, 25.097], [10.394, 7.834, 23.988], [3.702, 7.831, 25.519], [4.202, 0.829, 20.22], [3.707, 4.33, 25.521], [8.341, 2.528, 19.934], [5.143, 7.832, 23.992], [0.078, 7.919, 21.792], [4.031, 6.082, 23.709], [9.204, 4.341, 19.978], [1.26, 7.831, 25.464], [10.398, 4.334, 23.992], [2.594, 4.602, 21.174], [1.573, 9.646, 21.383], [8.953, 0.832, 25.513], [9.28, 9.585, 23.696], [7.802, 9.845, 16.577], [3.701, 0.826, 25.515], [1.311, 2.591, 23.508], [2.699, 0.891, 21.701], [0.125, 4.305, 21.831], [0.193, 0.996, 21.732], [4.026, 7.965, 19.912], [5.148, 4.334, 23.996], [2.986, 9.711, 19.884], [1.55, 2.628, 21.359], [10.337, 8.154, 17.768], [4.034, 2.584, 23.708], [1.307, 9.582, 23.505], [8.957, 4.332, 25.515], [5.143, 0.832, 23.989], [7.894, 7.643, 21.086], [9.524, 8.037, 19.822], [1.264, 4.334, 25.47], [4.977, 6.063, 20.046], [9.281, 6.084, 23.705], [3.025, 2.5, 19.844], [5.621, 3.521, 13.799], [3.392, 9.875, 14.702], [5.152, 7.578, 18.079], [5.564, 2.498, 20.038], [4.067, 1.812, 15.424], [4.266, 2.392, 17.127], [2.596, 7.677, 21.367], [5.734, 8.731, 15.647], [2.5, 7.267, 18.637], [9.408, 3.339, 13.598], [0.483, 6.928, 13.621], [1.533, 6.794, 17.1], [2.266, 2.398, 17.077], [3.07, 4.186, 13.804], [4.104, 8.31, 14.715], [8.626, 6.342, 16.131], [10.189, 9.982, 16.935], [6.9, 3.564, 15.196], [1.436, 10.186, 16.611], [2.91, 7.192, 15.784], [9.385, 0.823, 20.082], [1.323, 0.331, 13.614], [0.15, 6.73, 15.617], [9.987, 1.174, 17.813], [6.692, 9.035, 18.027], [8.051, 2.278, 14.665], [10.351, 6.143, 19.894], [9.815, 10.127, 15.117], [7.275, 5.272, 19.477], [7.698, 7.246, 17.929], [8.456, 4.756, 14.786], [9.402, 4.332, 17.872], [8.153, 9.626, 19.455], [2.179, 1.077, 15.219], [6.092, 5.916, 18.103]]}, "structure_after_r2SCAN": {"cell_angstrom": [10.5, 10.5, 31.0], "elements": "O O Si O O Si O Si Si O O O Si O O O O O O O O O O Si O O O O O Si Si O Si Si O O O O Si O O O O Si Si O Si Si Si O O Si Si O Si O O O Si O O O Si O Si O O Si O O O Si O O Hf O O O Hf O Hf O O O O O O Hf O O Hf O O O O O Hf O Hf O Hf O Hf O Hf Hf O Hf Hf Hf O Hf O O Hf O O Hf O Hf O Hf O O O O O O O O Hf Hf O Hf O O O O Hf O Hf O O O O O O O O O Nb O O O Sc Sc Nb O O Nb Sc Nb Nb O O Sc O O O Sc O O O O O O O O Sc Nb", "tags": "101110010000011110111100011001100101111000100010100000101101001000011010121221211211122112111121122211222212222121212122112212211112111222211212111111111111111111111111111111111111", "positions_angstrom": [[10.253, 8.719, 12.58], [4.267, 9.809, 9.087], [2.552, 2.768, 10.812], [0.383, 4.933, 12.987], [1.495, 2.811, 12.039], [1.011, 0.326, 7.04], [6.202, 9.382, 7.166], [7.547, 0.133, 12.237], [4.406, 6.244, 7.508], [1.91, 1.123, 5.938], [3.037, 5.492, 7.899], [6.726, 3.792, 5.479], [10.164, 8.204, 6.927], [1.144, 6.791, 10.402], [9.072, 0.631, 12.487], [0.568, 2.96, 14.53], [8.471, 3.434, 11.752], [7.624, 4.59, 7.897], [6.768, 10.346, 13.633], [7.655, 9.193, 11.532], [3.947, 3.311, 11.471], [2.778, 1.257, 10.292], [8.337, 10.475, 8.157], [10.288, 6.881, 9.468], [7.386, 8.302, 9.205], [2.021, 3.807, 9.67], [2.254, 9.205, 10.664], [5.408, 3.419, 7.76], [9.9, 5.67, 8.462], [6.902, 9.236, 14.811], [10.168, 10.176, 13.232], [10.489, 1.35, 7.745], [3.357, 1.663, 6.465], [2.362, 7.655, 11.096], [8.288, 2.269, 6.825], [2.239, 7.459, 12.733], [3.818, 7.067, 10.654], [4.784, 5.588, 12.598], [7.702, 7.848, 10.688], [9.252, 4.658, 5.975], [2.946, 2.609, 7.746], [0.332, 9.541, 6.314], [7.652, 7.856, 14.483], [2.288, 4.052, 8.074], [7.985, 3.82, 6.507], [8.599, 2.178, 9.461], [7.629, 2.628, 10.687], [4.647, 9.438, 7.546], [2.798, 10.299, 9.61], [0.233, 6.815, 6.292], [1.908, 10.267, 8.264], [6.268, 4.406, 8.75], [8.918, 1.454, 8.063], [4.84, 5.424, 6.142], [4.31, 4.08, 12.846], [10.433, 8.205, 8.541], [4.828, 8.149, 12.784], [6.485, 3.671, 10.143], [7.622, 9.087, 7.82], [9.113, 7.022, 10.614], [4.16, 0.255, 6.693], [5.475, 5.844, 8.717], [1.43, 3.754, 13.362], [4.175, 7.852, 7.299], [10.364, 5.351, 6.93], [8.543, 8.26, 6.767], [1.026, 4.237, 7.073], [5.027, 6.917, 11.743], [6.527, 6.863, 11.184], [4.233, 2.712, 5.549], [6.891, 1.301, 11.32], [5.255, 3.833, 6.164], [3.988, 0.771, 17.473], [5.746, 0.877, 24.744], [6.216, 2.556, 20.724], [5.749, 4.377, 24.754], [0.495, 0.875, 24.745], [4.004, 4.467, 17.46], [1.791, 9.618, 24.376], [-0.558, 9.681, 19.01], [5.983, 6.004, 20.747], [8.516, 2.625, 22.985], [4.702, 0.792, 21.159], [6.151, 5.483, 15.881], [5.819, 2.808, 16.444], [8.188, 7.877, 24.797], [5.794, 6.124, 22.793], [3.551, 4.16, 19.478], [4.675, 4.283, 21.176], [5.791, 9.627, 22.787], [0.577, 6.219, 20.631], [-0.254, 3.015, 18.922], [0.933, 4.969, 16.778], [4.649, 7.911, 21.161], [5.795, 2.634, 22.791], [7.248, 4.401, 20.983], [-0.089, 3.089, 16.882], [0.543, 6.121, 22.793], [1.793, 2.621, 24.379], [5.747, 7.878, 24.746], [6.13, 9.557, 20.724], [7.226, 0.766, 20.962], [7.042, 9.624, 24.371], [3.263, 9.62, 22.985], [9.629, 0.875, 23.271], [7.044, 2.623, 24.375], [4.795, 9.555, 19.21], [7.043, 6.124, 24.378], [1.792, 6.119, 24.38], [9.628, 7.874, 23.272], [2.936, 7.871, 24.803], [3.448, 0.825, 19.559], [2.941, 4.37, 24.805], [7.599, 2.544, 19.208], [4.377, 7.872, 23.275], [-0.678, 8.0, 21.021], [3.266, 6.122, 22.992], [8.569, 4.306, 19.271], [0.495, 7.871, 24.748], [9.632, 4.374, 23.275], [1.876, 4.659, 20.514], [0.782, 9.678, 20.636], [8.188, 0.872, 24.796], [8.514, 9.625, 22.98], [7.428, 9.856, 16.237], [2.936, 0.866, 24.798], [0.546, 2.631, 22.792], [1.925, 0.878, 21.002], [-0.587, 4.341, 21.104], [-0.56, 0.994, 20.997], [3.346, 7.974, 19.445], [4.382, 4.374, 23.279], [2.248, 9.682, 19.189], [0.816, 2.68, 20.655], [9.662, 7.93, 17.161], [3.268, 2.624, 22.992], [0.541, 9.622, 22.789], [8.191, 4.372, 24.799], [4.377, 0.872, 23.273], [7.139, 7.67, 20.494], [8.687, 8.017, 19.117], [0.498, 4.374, 24.753], [4.344, 6.093, 19.434], [8.516, 6.124, 22.989], [2.34, 2.54, 19.254], [5.549, 3.422, 13.655], [3.042, 9.811, 14.405], [4.44, 7.625, 17.524], [4.819, 2.545, 19.264], [3.679, 1.911, 14.974], [3.893, 2.426, 16.684], [1.875, 7.809, 20.891], [5.354, 8.789, 15.324], [1.675, 6.971, 18.457], [9.249, 3.59, 13.463], [0.267, 6.963, 13.173], [1.036, 6.751, 16.647], [1.841, 2.358, 16.703], [2.933, 4.221, 13.737], [3.704, 8.233, 14.333], [8.255, 6.527, 15.769], [9.766, 9.916, 16.589], [6.784, 3.632, 15.075], [1.042, 9.998, 16.356], [2.531, 7.186, 15.524], [8.618, 0.851, 19.412], [1.018, 0.474, 13.392], [-0.195, 6.784, 15.085], [9.495, 1.202, 17.175], [5.925, 9.16, 17.444], [8.135, 2.457, 14.742], [9.545, 6.153, 19.24], [9.506, 9.97, 14.742], [6.623, 5.266, 18.812], [7.057, 7.392, 17.537], [8.151, 4.975, 14.412], [8.802, 4.339, 17.139], [7.377, 9.7, 18.948], [1.879, 0.953, 15.045], [5.433, 5.996, 17.52]]}, "run_times": ["melt and quench of 2 cells with the learned potential PET-MAD, 64 runs (180 atoms): 2,268 to 5,567 s each on 4 vCPUs (AMD EPYC, Intel Xeon).", "r²SCAN relaxation, 128 runs (180 atoms): 93 to 1,139 s each on 16 vCPUs (AMD EPYC, Intel Xeon).", "HSE06 single point, 4 runs (180 atoms): 490 to 1,133 s each on 16 vCPUs (AMD EPYC, Intel Xeon)."]}